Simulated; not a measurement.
{"formula": "Ag2PdP2O7", "space_group": "C2/c", "property": "quasiparticle band gap", "method": {"name": "G₀W₀ from r²SCAN, without phonons or spin–orbit coupling, but for the values that name the coupling", "program": "dft", "known_error": "In our tests on nine compounds of Fe, Co, Ni, Ru or Pt without moments, whose gaps are under 3 eV, G₀W₀ from r²SCAN missed the measured gap by 0.25 eV on average, and was usually too wide."}, "notes": ["For the gap with spin–orbit coupling, each band edge is moved as the coupling moves it in r²SCAN.", "Excitons absorb light below this gap: by some tens of meV in a covalent semiconductor, by up to several tenths of an eV in an oxide, and by 1 to 4 eV where molecular ions or separate groups, such as NO₂⁻ or VO₄³⁻, hold them.", "The DFT code gives the quasiparticle levels, and our own scripts extrapolate them in plane waves and k-points and interpolate them onto a denser mesh of k-points.", "Coordinates of k are in the reciprocal axes of the conventional cell."], "caution": "Some of these results are doubtful; see the notes after them.", "structure": {"cell": {"a": 16.272, "b": 5.554, "c": 8.56, "beta": 120.67}, "sites": [["Ag", "8f", 0.2435, 0.2056, 0.291], ["Pd", "4a", 0, 0, 0], ["P", "8f", 0.1023, 0.3429, 0.849], ["O", "4e", 0, 0.5245, 0.25], ["O", "8f", 0.1061, 0.1908, 0.003], ["O", "8f", 0.1068, 0.1918, 0.7028], ["O", "8f", 0.1792, 0.4692, 0.424]], "relaxed_in": "r²SCAN", "starting_structure": "a measured one from the Crystallography Open Database"}, "values": {"band_gap_eV": 3.68, "gap_type": "indirect, but nearly direct", "valence_top_at": "Γ", "conduction_bottom_at": "near k = (1, 0.41, 0)", "least_direct_gap_eV": 3.73, "least_direct_gap_at": "zone-boundary point k = (0.5, 0.5, 0)", "numerical_error_eV": 0.06, "quasiparticle_weight_at_valence_top": 0.74, "quasiparticle_weight_at_conduction_bottom": 0.74, "gap_between_the_same_states_in_r²SCAN_eV": 1.56, "gap_between_the_same_states_with_bare_exchange_eV": 12.5, "band_gap_with_spin_orbit_eV": 3.67, "least_direct_gap_with_spin_orbit_eV": 3.68}, "ground_state": {"method": "r²SCAN", "program": "dft", "energy_above_hull_meV_per_atom": 0, "band_gap_eV": 1.56, "magnetic_order": "none"}, "notes_on_the_results": {"notes": ["Other k-points, in another valley or along a flat band, lie so near an edge in energy that whether the gap is direct is too close to tell. Taken at face value, the valence band is 0.03 eV lower at the zone-boundary point k = (0.5, 0.5, 0) than at Γ.", "On 16 k-points, with the screening and the empty bands cut off at 100 eV, G₀W₀'s gap is an unconverged 3.58 eV. Extrapolating the mesh, from 10 and 16 points, changes that by −0.01 eV. Extrapolating the basis, by runs with harder PAW files and cutoffs of up to 260 eV on a coarser mesh, and by a remainder that is fitted to higher cutoffs in small cells, changes it by +0.11 eV. An edge lies between the mesh's points, where the correction is interpolated. The numerical error is about ±0.06 eV, mostly from the basis.", "G₀W₀ more than doubles r²SCAN's gap, so it depends more than usual on that start. In our tests on 14 such crystals, a start from HSE06 gave 0.1 to 1.3 eV more, with a median of 0.45.", "Spin–orbit coupling changes r²SCAN's gap by under 0.02 eV."]}, "run_times": {"this_property": ["G₀W₀@r²SCAN quasiparticle energies with their ground state, 3 runs (24 atoms): from 19 s (10 k-points, 863 bands, 100 eV screening cutoff) to 31 s (4 k-points, 1,709 bands, 165 eV screening cutoff) on 16 vCPUs (AMD EPYC), summing to 73 s.", "G₀W₀@r²SCAN quasiparticle energies with their ground state, 2 runs (24 atoms, 4 k-points): 27 s (863 bands, 100 eV screening cutoff) and 60 s (921 bands, 105 eV screening cutoff) on 4 vCPUs (AMD EPYC).", "G₀W₀@r²SCAN quasiparticle energies with their ground state (24 atoms, 4 k-points, 3,275 bands, 260 eV screening cutoff): 59 s on 60 vCPUs (Intel Xeon).", "r²SCAN single point with band energies, 2 runs (24 atoms, 36 k-points): 18 s (bands at 1 k-point) and 19 s (bands at 4 k-points) on 4 vCPUs (AMD EPYC).", "r²SCAN+SOC single point with band energies (24 atoms, 36 k-points, with a search for the band edges over many further k-points): 28 s on 16 vCPUs (AMD EPYC).", "Together these used 94 vCPU-minutes."]}}